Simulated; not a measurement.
{"formula": "Pr3Au3Sb4", "space_group": "I-43d", "property": "band gap under pressure", "method": {"name": "r²SCAN+rVV10, from cells of slightly less and more volume with the shape and atoms relaxed, at 0 K", "program": "our DFT code", "known_error": "In our tests of r²SCAN on nine mostly stiff crystals without moments, the gap's dE/d ln V was on average 1.0 eV from the measured one and its dE/dP 7 meV per GPa, though a soft crystal's error per GPa can be many times that; none of those tests used our PAW files with 4f in the core."}, "notes": ["With 4f held in the core, the band edges are those of the other electrons, and the real crystal may have a 4f level between them.", "The slopes leave out spin–orbit coupling, which can change them.", "The remaining notes are on the crystal's structure and ground state.", "Pr is calculated as trivalent, with its 4f electrons held in the core, so their moment and levels are left out. Its PAW file is pslibrary's, regenerated with an added f projector that was set by agreement with VASP.", "Without spin–orbit coupling, a narrow gap in r²SCAN+rVV10 of a compound of Sb, Te, Hg or Tl can be too wide as well as too narrow.", "With spin–orbit coupling a gap in r²SCAN+rVV10 is usually too narrow, so it needn't be nearer the real one than the gap without.", "The ground state's values with spin–orbit coupling are our DFT code's without it, plus the changes that VASP finds in r²SCAN, since our DFT code can't add it with our PAW files that hold 4f electrons in the core."], "caution": "Some of these results are doubtful; see the notes after them.", "values": {"gap_slope_with_pressure_meV_per_GPa": -3.0, "gap_slope_with_log_volume_eV": 0.26, "least_direct_gap_slope_with_log_volume_eV": -1.43, "hydrostatic_bulk_modulus_GPa": 85.4}, "structure": {"cell": {"a": 10.079}, "sites": [["Pr", "12a", 0.375, 0, 0.25], ["Au", "12b", 0.875, 0, 0.25], ["Sb", "16c", 0.0852, 0.0852, 0.0852]], "relaxed_in": "r²SCAN+rVV10", "starting_structure": "a calculated one from the Materials Project"}, "ground_state": {"method": "r²SCAN+rVV10", "program": "our DFT code", "energy_above_hull_meV_per_atom": 0, "band_gap_eV": 0.69, "band_gap_with_spin_orbit_eV": 0.55, "magnetic_order_without_4f_moments": "none"}, "notes_on_the_results": {"notes": ["With 2% less and more volume (steps of 0.02 in ln V), and the shape and atoms relaxed, the pressure changes by +1.79 and −1.63 GPa, which is a bulk modulus of 85.4 GPa.", "The r²SCAN+rVV10 gap changes by −9 meV when squeezed and by +1 meV when stretched, so dE/d ln V is 0.26 eV and dE/dP is −3.0 meV per GPa. The two sides differ, so that slope is rough.", "The least direct gap changes by +29 meV when squeezed and by −28 meV when stretched, so its dE/d ln V is −1.43 eV and its dE/dP is 16.8 meV per GPa.", "A slope of under 1 eV in the volume is within the method's error, so even its sign is unsure.", "The remaining notes are on the crystal's structure and ground state.", "The ground state's band edges weren't searched for again with spin–orbit coupling, so its gap with that may be too wide."]}, "run_times": {"this_property": ["Our DFT code, r²SCAN+rVV10 relaxation in a fixed cell, 3 runs (20 atoms, 5×5×5 k-mesh): from 21 s (1 step) to 38 s (3 steps) on 16 vCPUs (AMD EPYC), summing to 88 s.", "Our DFT code, r²SCAN+rVV10 single point with band energies, 3 runs (20 atoms, 4×4×4 k-mesh, bands at 9 k-points): 13 to 14 s each on 16 vCPUs (AMD EPYC), summing to 41 s.", "Together these used 34 vCPU-minutes."]}}